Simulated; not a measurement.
{"formula": "Tm2Mo3Si4", "space_group": "P2_1/c", "property": "surface energy and work function", "of": {"face": "(0 1 0)", "termination": "TmMo, with Si at 0.25 Å beneath it as cut"}, "method": {"name": "r²SCAN on a slab", "program": "our DFT code", "known_error": "In our r²SCAN tests, work functions were 0.2 eV too low on average and up to 0.7 (37 faces of 16 crystals), and five elements' mean surface energies within 21% of measurement; compounds' are untested."}, "notes": ["The surface stress is rough: in our test on one face of a metal, it went from 0.8 to 1.9 N/m with the mesh and the thickness.", "The cut breaks 14.0 Mo–Si (2.52 to 2.67 Å), 14.0 Tm–Si (2.79 to 2.88 Å), 9.3 Tm–Mo (3.20 to 3.25 Å), 4.7 Mo–Mo (3.04 Å) and 4.7 Tm–Tm (3.51 Å) bonds per nm², for the two new faces together.", "The slab is bare and stoichiometric. A learned potential (PET-OMat) chose its cut and starting positions, from which r²SCAN relaxed it. A reconstruction may have been missed, and no other thickness was tried.", "The remaining notes are on the crystal's structure and ground state.", "A real form can lie above another if it is made at high pressure or temperature. DFT can also misrank two forms, as r²SCAN puts rutile above anatase, and hcp Co above bcc.", "Tm is calculated as trivalent, with its 4f electrons held in the core, so their moment and levels are left out. Its PAW file is pslibrary's, regenerated with an added f projector that was set by agreement with VASP."], "caution": "The crystal's structure or ground state is in some doubt; see the notes after the results.", "structure": {"cell": {"a": 6.798, "b": 6.86, "c": 6.673, "beta": 108.84}, "sites": [["Tm", "4e", 0.3084, 0.1706, 0.4378], ["Mo", "2a", 0, 0, 0], ["Mo", "4e", 0.2518, 0.6631, 0.2515], ["Si", "4e", 0.0038, 0.6311, 0.872], ["Si", "4e", 0.4113, 0.5435, 0.6334]], "relaxed_in": "r²SCAN", "starting_structure": "a calculated one from the Materials Project", "slab": {"atoms": 36, "thickness_A": 13.7, "surface_cell": {"a": 6.67, "b": 6.8, "gamma": 108.8}}}, "values": {"surface_energy_J_per_m2": 2.24, "work_function_eV": 3.42, "tensile_surface_stress_averaged_over_directions_N_per_m": 2.0, "outer_atoms_move_out_from_slab_middle_A": {"Mo": -0.24, "Tm": 0.01}}, "ground_state": {"method": "r²SCAN", "program": "our DFT code", "energy_above_hull_meV_per_atom": 7, "magnetic_order_without_4f_moments": "none"}, "notes_on_the_results": {"notes": ["The remaining notes are on the crystal's structure and ground state.", "The crystal lies 7 meV per atom above another structure of this formula, one built by analogy with a form of Lu₂Mo₃Si₄, in space group Pnma."]}, "run_times": {"this_property": ["The learned potential PET-OMat, first guess at the structure, which DFT may not use (18 atoms): 8 s on 4 vCPUs (AMD EPYC).", "The learned potential PET-OMat, screening and relaxations of candidate slabs, 3 runs (at most 112 atoms): from 85 s (1 face) to 4.3 min (15 faces) on 16 vCPUs (AMD EPYC), summing to 7.2 min.", "Our DFT code, r²SCAN relaxation in a fixed cell, 4 runs (cell with vacuum): from 39 s (36 atoms, 36 k-points, 6 steps) to 2.5 min (72 atoms, 18 k-points, 6 steps) on 16 vCPUs, summing to 5.9 min.", "Our DFT code, r²SCAN single point, 8 runs: from 16 s (18 atoms, 720 k-points) to 4.8 min (72 atoms, 32 k-points, cell with vacuum) on 16 vCPUs, summing to 14 min.", "Together these used 7.2 vCPU-hours.", "These runs were for 4 cuts of its faces together."]}}